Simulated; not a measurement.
{"material": "Hf0.25Zr0.75O2 with Ce on 6.25% of the cation sites, stress-free", "series": ["Fluorite oxides with 2 Ce on cation sites, in a cell of 32 formula units, stress-free: the host changes", "Hf0.25Zr0.75O2 with 2 X on cation sites, in a cell of 32 formula units, stress-free: the element X changes", "Hf0.25Zr0.75O2 with n Ce on cation sites, in a cell of 32 formula units, stress-free: the number n changes"], "method": "Plane-wave PAW DFT in our DFT code, with static nuclei, in a neutral periodic cell of 32 formula units, Zr23Hf7Ce2O64. Structures were searched with the learned potential PET-MAD, which also proposed the steps, and relaxed on r²SCAN+rVV10's forces at the k-point (¼, ¼, ¼). Values in r²SCAN, PBEsol and LDA are each relaxed again in that functional, on its own lattice, and HSE06's are single points on the r²SCAN+rVV10 structures. Energies, gaps and charges are taken on four k-points that include Γ, after a search for lower electronic states, which also tries spin in the main method, and in the others if the gap is narrow. A gap is between the last filled and the first empty level there, a defect's included. The smooth cutoff is centred at 570 eV, or 510 eV in HSE06. The cell's edges are free and its angles held, but for the monoclinic phase's own. The polar phase's long axis is a, its polar and spacer layers alternate along b, and its polar axis is c. Space groups are those of the pure oxides. Each phase was tested for a plateau by relaxing its atoms further, towards 0.001 eV/Å, and then its cell if they moved, and any fall of over 0.5 meV per formula unit was kept. The cations are in one fixed quasi-random arrangement. Coordinations are Hoppe's effective ones, with their weighted bond lengths. The search for the tetragonal phase leans against forms in which Hf and Zr lose their eighth bond, and of two searches for a sevenfold phase, one that keeps it whole is preferred to one that half collapses. Two cells' levels are lined up by the mean electrostatic potential at their O atoms. There is no vibrational, surface or interface energy.", "known_errors": ["The checks against measurements give mean differences, for r²SCAN+rVV10 unless another method is named. Our marks were set beforehand. A value's is in brackets, and changes between compositions or stresses have to be within 50% of their size, with 80% going the right way.", "The polar phase's lattice constants, against measured ones of HfO2 with Ce, Y or Zr and of ZrO2: 0.6% off on 16 values (mark 1%). This met our marks.", "The HSE06 gap, against a film of Hf0.5Zr0.5O2: 6% too high on 1 value (mark 10%). This met our marks.", "The tetragonal phase's energy over the monoclinic's at 0 K, against the heats of that change in hot HfO2 and ZrO2: 28% too high on 2 values (mark 30%); the change is 98% off. This missed our marks.", "Whether the dopants with which one lab found a high remanent polarisation (Y, La, Sr, Ba, Nd, Sm and Er) favour polar over monoclinic HfO2, at 6.25%, more than those with a low one (Al, Ga, In, Mg, Co and Ni): 42 of 42 pairs go the right way. This met our marks. The order within either group wasn't tested.", "Which way HfO2's phases move with more Y, Sr, Ba, Mg or Ce, against experiment: 5 of 6 go the right way. This met our marks. The wrong one is Mg's.", "Other dopants weren't checked, nor the effects of vacancies or strain.", "VASP's r²SCAN+rVV10 differs by 6% on 23 energies (of 36 meV per formula unit on average).", "In undoped crystals, on 33 energies (of 47 meV per formula unit on average), the differences from the RPA are 6% for r²SCAN+rVV10, 33% for r²SCAN, 13% for PBEsol, 35% for LDA and 50% for HSE06.", "A doped cell's stress-free phases are searched twice, the second time harder. So a lower form may remain.", "Another quasi-random arrangement of the dopants changed 84 energies between phases by 24% on average, and 28 meV per formula unit at most."], "energy_over_the_polar_phase_meV_per_formula_unit": {"monoclinic (P2₁/c)": {"r²SCAN+rVV10": -22.3, "r²SCAN": -39.1, "PBEsol": -41.1, "LDA": -27.2, "HSE06": -51.3, "methods_agree_on_the_sign": "yes"}, "antipolar orthorhombic (Pbca)": {"r²SCAN+rVV10": -11.5, "r²SCAN": -7.7, "PBEsol": -8.8, "LDA": -10.7, "HSE06": -5.2, "methods_agree_on_the_sign": "yes"}, "tetragonal (P4₂/nmc)": {"r²SCAN+rVV10": 27.8, "r²SCAN": 32.0, "PBEsol": 24.6, "LDA": 8.5, "HSE06": 31.9, "methods_agree_on_the_sign": "yes"}}, "lowest_of_these": {"r²SCAN+rVV10": "monoclinic", "r²SCAN": "monoclinic", "PBEsol": "monoclinic", "LDA": "monoclinic", "HSE06": "monoclinic"}, "r²SCAN+rVV10_over_the_polar_phase_in_two_other_quasi_random_arrangements_searched_once_meV_per_formula_unit": [{"monoclinic": -24.0, "antipolar": -12.5, "tetragonal": 30.6}, {"monoclinic": -22.4, "antipolar": -11.4, "tetragonal": 28.1}], "changes": {"from": "Hf0.25Zr0.75O2, stress-free", "the monoclinic (P2₁/c) phase's energy over the polar phase's, in meV per formula unit": {"r²SCAN+rVV10": 14.1, "r²SCAN": 13.8, "PBEsol": 13.4, "LDA": 14.5, "HSE06": 12.6, "methods_agree_on_the_sign": "yes"}, "the antipolar orthorhombic (Pbca) phase's energy over the polar phase's, in meV per formula unit": {"r²SCAN+rVV10": 3.8, "r²SCAN": 3.8, "PBEsol": 3.8, "LDA": 3.8, "HSE06": 3.8, "methods_agree_on_the_sign": "yes"}, "the tetragonal (P4₂/nmc) phase's energy over the polar phase's, in meV per formula unit": {"r²SCAN+rVV10": -12.5, "r²SCAN": -11.3, "PBEsol": -13.6, "LDA": -16.1, "HSE06": -10.9, "methods_agree_on_the_sign": "yes"}, "the polar phase's gap, in eV": {"r²SCAN+rVV10": -2.11, "r²SCAN": -2.15, "PBEsol": -1.85, "LDA": -1.81, "HSE06": -1.62, "methods_agree_on_the_sign": "yes"}, "the polar phase's last filled and first empty levels, in eV": {"HSE06": [0.01, -1.61]}}, "phases": {"polar orthorhombic (Pca2₁)": {"search": "PET-MAD relaxed 51 starts, of which 51 kept this phase, and r²SCAN+rVV10 refined 2.", "r²SCAN+rVV10": {"a_b_c_A": [5.28, 5.078, 5.101], "volume_per_cation_site_A3": 34.19, "by_element": {"Ce": {"coordination": 6.7, "bond_A": 2.264, "bader_charge_e": 2.41}, "Zr": {"coordination": 6.8, "bond_A": 2.148, "bader_charge_e": 2.69}, "Hf": {"coordination": 6.8, "bond_A": 2.136, "bader_charge_e": 2.73}, "O": {"coordination": 3.4, "bond_A": 2.149, "bader_charge_e": -1.34}}, "mean_anion_shifts_from_fluorite_A": {"tetragonal_along_a": 0.352, "polar_along_c": 0.28, "antipolar_along_c": 0.278}, "rms_shift_from_the_pure_phase_A": 0.07}, "r²SCAN": {"a_b_c_A": [5.296, 5.089, 5.116]}, "PBEsol": {"a_b_c_A": [5.268, 5.07, 5.091]}, "LDA": {"a_b_c_A": [5.223, 5.034, 5.051]}, "gap_eV": {"r²SCAN+rVV10": 2.38, "r²SCAN": 2.33, "PBEsol": 2.1, "LDA": 2.16, "HSE06": 4.0}}, "monoclinic (P2₁/c)": {"search": "PET-MAD relaxed 51 starts, of which 51 kept this phase, and r²SCAN+rVV10 refined 2.", "r²SCAN+rVV10": {"a_b_c_A": [5.305, 5.147, 5.243], "angles_deg": [90.0, 90.0, 99.0], "volume_per_cation_site_A3": 35.35, "by_element": {"Ce": {"coordination": 6.7, "bond_A": 2.251, "bader_charge_e": 2.41}, "Zr": {"coordination": 6.7, "bond_A": 2.145, "bader_charge_e": 2.68}, "Hf": {"coordination": 6.7, "bond_A": 2.132, "bader_charge_e": 2.72}, "O": {"coordination": 3.4, "bond_A": 2.147, "bader_charge_e": -1.34}}}, "r²SCAN": {"a_b_c_A": [5.351, 5.174, 5.233], "angles_deg": [90.0, 90.0, 99.3]}, "PBEsol": {"a_b_c_A": [5.315, 5.15, 5.221], "angles_deg": [90.0, 90.0, 99.5]}, "LDA": {"a_b_c_A": [5.257, 5.106, 5.192], "angles_deg": [90.0, 90.0, 99.4]}, "gap_eV": {"r²SCAN+rVV10": 2.47, "r²SCAN": 2.42, "PBEsol": 2.19, "LDA": 2.25, "HSE06": 4.07}, "last_filled_and_first_empty_levels'_shifts_from_the_polar_phase_eV": {"HSE06": [-0.01, 0.07]}}, "antipolar orthorhombic (Pbca)": {"search": "PET-MAD relaxed 51 starts, of which 51 kept this phase, and r²SCAN+rVV10 refined 2.", "r²SCAN+rVV10": {"a_b_c_A": [5.268, 5.052, 5.102], "volume_per_cation_site_A3": 33.94, "by_element": {"Ce": {"coordination": 6.8, "bond_A": 2.264, "bader_charge_e": 2.41}, "Zr": {"coordination": 6.8, "bond_A": 2.151, "bader_charge_e": 2.69}, "Hf": {"coordination": 6.9, "bond_A": 2.139, "bader_charge_e": 2.73}, "O": {"coordination": 3.4, "bond_A": 2.152, "bader_charge_e": -1.34}}}, "r²SCAN": {"a_b_c_A": [5.278, 5.066, 5.116]}, "PBEsol": {"a_b_c_A": [5.257, 5.044, 5.092]}, "LDA": {"a_b_c_A": [5.218, 5.008, 5.051]}, "gap_eV": {"r²SCAN+rVV10": 2.53, "r²SCAN": 2.47, "PBEsol": 2.24, "LDA": 2.31, "HSE06": 4.13}, "last_filled_and_first_empty_levels'_shifts_from_the_polar_phase_eV": {"HSE06": [-0.12, 0.02]}}, "tetragonal (P4₂/nmc)": {"search": "PET-MAD relaxed 51 starts, of which 51 kept this phase, and r²SCAN+rVV10 refined 2.", "r²SCAN+rVV10": {"a_b_c_A": [5.211, 5.095, 5.098], "volume_per_cation_site_A3": 33.84, "by_element": {"Ce": {"coordination": 7.6, "bond_A": 2.292, "bader_charge_e": 2.42}, "Zr": {"coordination": 6.7, "bond_A": 2.159, "bader_charge_e": 2.7}, "Hf": {"coordination": 6.5, "bond_A": 2.14, "bader_charge_e": 2.74}, "O": {"coordination": 3.4, "bond_A": 2.162, "bader_charge_e": -1.34}}, "rms_shift_from_the_pure_phase_A": 0.06, "share_of_Hf_and_Zr_with_eight_bonds_of_those_that_vacancies_allow": 1}, "r²SCAN": {"a_b_c_A": [5.238, 5.106, 5.109]}, "PBEsol": {"a_b_c_A": [5.189, 5.084, 5.088]}, "LDA": {"a_b_c_A": [5.12, 5.045, 5.051]}, "gap_eV": {"r²SCAN+rVV10": 2.75, "r²SCAN": 2.69, "PBEsol": 2.46, "LDA": 2.55, "HSE06": 4.28}, "last_filled_and_first_empty_levels'_shifts_from_the_polar_phase_eV": {"HSE06": [-0.19, 0.1]}}, "non-polar orthorhombic (Pbcn)": {"search": "PET-MAD relaxed 51 starts, of which 51 kept this phase, and r²SCAN+rVV10 refined 2.", "not_found": "In r²SCAN+rVV10 it relaxed to a structure nearer to the tetragonal phase. It ended 0.06 Å rms from the pure tetragonal phase, with 0 atoms over 0.7 Å from its sites, and 4% of the way to the polar phase. That end lies at +27.8 meV per formula unit from the polar phase."}}, "r²SCAN+rVV10_structure_of_the_polar_phase": {"cell_A": [[10.56, 0.0, 0.0], [0.0, 10.156, 0.0], [0.0, 0.0, 10.201]], "fractional_positions": {"Ce": "0.0107 0.0017 0.0046; 0.2408 0.5029 0.2542", "Zr": "0.0149 0.0093 0.4998; 0.9829 0.2433 0.2522; 0.0141 0.5097 0.9974; 0.0133 0.5093 0.5039; 0.9839 0.7387 0.2515; 0.9848 0.7399 0.7463; 0.2381 0.0089 0.2536; 0.2341 0.0098 0.7474; 0.2659 0.2391 0.9951; 0.2658 0.2399 0.5023; 0.2345 0.5080 0.7506; 0.2677 0.7397 0.9996; 0.5164 0.0084 0.9972; 0.5165 0.0104 0.4996; 0.5156 0.5099 0.4996; 0.4871 0.7455 0.2500; 0.4853 0.7422 0.7500; 0.7343 0.0106 0.2488; 0.7650 0.2426 0.5003; 0.7335 0.5087 0.2497; 0.7331 0.5075 0.7485; 0.7638 0.7385 0.9976; 0.7648 0.7440 0.5003", "Hf": "0.9826 0.2421 0.7513; 0.2669 0.7454 0.5037; 0.4856 0.2395 0.2467; 0.4845 0.2419 0.7507; 0.5165 0.5076 0.9990; 0.7334 0.0099 0.7485; 0.7637 0.2448 0.9998", "O": "0.1370 0.1451 0.1285; 0.1163 0.1460 0.3766; 0.1321 0.1457 0.6252; 0.1201 0.1497 0.8707; 0.0613 0.4082 0.1774; 0.1771 0.4078 0.4450; 0.0635 0.4122 0.6872; 0.1850 0.4120 0.9347; 0.1281 0.6514 0.1218; 0.1150 0.6481 0.3811; 0.1354 0.6448 0.6257; 0.1164 0.6426 0.8731; 0.0716 0.9099 0.1984; 0.1871 0.9146 0.4395; 0.0656 0.9111 0.6826; 0.1891 0.9065 0.9255; 0.3865 0.1017 0.1241; 0.3688 0.1105 0.3750; 0.3850 0.1084 0.6246; 0.3679 0.1052 0.8726; 0.3210 0.3294 0.1721; 0.4259 0.3498 0.4183; 0.3176 0.3396 0.6808; 0.4339 0.3413 0.9262; 0.3919 0.6123 0.1216; 0.3713 0.6170 0.3811; 0.3839 0.6073 0.6266; 0.3671 0.6049 0.8756; 0.3179 0.8406 0.1804; 0.4325 0.8466 0.4289; 0.3181 0.8414 0.6796; 0.4361 0.8399 0.9290; 0.6328 0.1465 0.1242; 0.6155 0.1465 0.3748; 0.6343 0.1449 0.6260; 0.6148 0.1450 0.8745; 0.5643 0.4099 0.1774; 0.6811 0.4100 0.4298; 0.5661 0.4077 0.6774; 0.6815 0.4097 0.9289; 0.6357 0.6436 0.1257; 0.6165 0.6457 0.3760; 0.6338 0.6442 0.6260; 0.6150 0.6425 0.8757; 0.5706 0.9101 0.1773; 0.6830 0.9107 0.4269; 0.5675 0.9106 0.6790; 0.6864 0.9103 0.9267; 0.8771 0.1153 0.1295; 0.8654 0.1070 0.3768; 0.8840 0.1072 0.6260; 0.8585 0.1135 0.8712; 0.8138 0.3436 0.1783; 0.9307 0.3429 0.4288; 0.8177 0.3421 0.6781; 0.9324 0.3391 0.9305; 0.8819 0.6066 0.1246; 0.8651 0.6079 0.3751; 0.8821 0.6076 0.6247; 0.8645 0.6012 0.8736; 0.8242 0.8486 0.1708; 0.9323 0.8411 0.4314; 0.8164 0.8430 0.6786; 0.9316 0.8275 0.9237"}}, "run_times": ["one phase's search with PET-MAD, and its r²SCAN+rVV10 relaxations in our DFT code, 20 runs (96 atoms): 86 to 522 s each on 8 vCPUs (AMD EPYC, Intel Xeon).", "tighter r²SCAN+rVV10 relaxations of the phases in our DFT code, 12 runs (96 atoms): 63 to 209 s each on 8 vCPUs (AMD EPYC, Intel Xeon).", "r²SCAN+rVV10 single points in our DFT code, with a search for lower electronic states and Bader charges (96 atoms): 1,204 s on 8 vCPUs (AMD EPYC).", "the phases, bands and saddle relaxed again in r²SCAN, in our DFT code, with steps from PET-MAD (96 atoms): 1,215 s on 8 vCPUs (AMD EPYC).", "tighter r²SCAN relaxations of the phases in our DFT code (96 atoms): 347 s on 8 vCPUs (AMD EPYC).", "r²SCAN single points in our DFT code, with a search for lower electronic states (96 atoms): 1,477 s on 8 vCPUs (Intel Xeon).", "the phases, bands and saddle relaxed again in PBEsol, in our DFT code, with steps from PET-MAD (96 atoms): 854 s on 8 vCPUs (AMD EPYC).", "tighter PBEsol relaxations of the phases in our DFT code (96 atoms): 228 s on 8 vCPUs (Intel Xeon).", "PBEsol single points in our DFT code, with a search for lower electronic states (96 atoms): 441 s on 8 vCPUs (Intel Xeon).", "the phases, bands and saddle relaxed again in LDA, in our DFT code, with steps from PET-MAD (96 atoms): 2,853 s on 8 vCPUs (Intel Xeon).", "tighter LDA relaxations of the phases in our DFT code (96 atoms): 283 s on 8 vCPUs (Intel Xeon).", "LDA single points in our DFT code, with a search for lower electronic states (96 atoms): 440 s on 8 vCPUs (AMD EPYC).", "HSE06 single points in our DFT code, with a search for lower electronic states, 2 runs (96 atoms): 91 to 121 s each on one H100.", "r²SCAN+rVV10 single points in our DFT code, with a search for lower electronic states, 3 runs (96 atoms): 213 to 457 s each on 8 vCPUs (AMD EPYC, Intel Xeon)."]}